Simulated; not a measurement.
{"formula": "Fe2Rh9Cu", "space_group": "P4/mmm", "property": "altermagnetism and spin splitting", "method": {"name": "r²SCAN", "program": "dft", "known_error": "Its classing of a given order agreed with a second analysis for all 137 antiferromagnets in our tests, so it is as sure as the calculated order and structure."}, "notes": ["These values belong to the calculated collinear order, which may well not be the real one, and another order would have others.", "The remaining notes are on the crystal's structure and ground state.", "r²SCAN puts the magnetic metals Cr, Fe and Co too low in energy beside many of their compounds, so one that has been made can seem unstable, most of all where that element is among its competing phases.", "r²SCAN can give a metal moments that are too large, or that the real one lacks, and can choose the wrong order."], "caution": "The crystal's structure or ground state is in some doubt; see the notes after the results.", "values": {"is_altermagnet": false, "largest_spin_moment_within_a_sphere_μB": 3.37}, "structure": {"cell": {"a": 3.772, "c": 11.334}, "sites": [["Fe", "2g", 0, 0, 0.3317], ["Rh", "1c", 0.5, 0.5, 0], ["Rh", "2e", 0, 0.5, 0.5], ["Rh", "2h", 0.5, 0.5, 0.3333], ["Rh", "4i", 0, 0.5, 0.1667], ["Cu", "1a", 0, 0, 0]], "relaxed_in": "r²SCAN", "starting_structure": "a calculated one from the Alexandria database"}, "ground_state": {"method": "r²SCAN", "program": "dft", "energy_above_hull_meV_per_atom": 44, "magnetic_order": "antiferromagnetic", "kind_of_order_is_decided_in_this_method": false}, "notes_on_the_results": {"notes": ["In the calculated order, spins are parallel out to 3.77 Å, and opposed in all of the Fe–Fe pairs at 3.81 Å and in none at 5.33 Å. The real crystal's pattern can be another.", "It isn't an altermagnet, since an inversion takes one spin's atoms to the other's, which makes the two spins' bands the same at every k-point. None of the orders that were searched is one.", "The remaining notes are on the crystal's structure and ground state.", "The magnetic order is undecided, since the lowest states are too close to rank with confidence.", "Relaxing the crystal in its magnetic order failed or led to another order, so its structure is not its own minimum."]}}